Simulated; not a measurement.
{"formula": "LaZrSb", "space_group": "P4/nmm", "property": "Bader charges", "method": {"name": "r²SCAN+rVV10, with Bader's analysis of the density", "program": "our DFT code", "known_error": "In our tests on over 100 crystals, our DFT code's and VASP's mean charges of an element differed by 0.01 e in the median, and by about 0.3 e at most, in perchlorates, where our DFT code's match a calculation with all the electrons."}, "notes": ["A Bader charge is not an oxidation state: in a salt it's usually smaller, and in an alloy it also counts how the atoms share the space.", "Our own script averages the atoms' charges, and gives any maximum of the density on a bond between two like atoms of a non-metal or metalloid to those atoms.", "Electrons between the atoms, as in an electride, count as an atom's unless the density has a maximum there.", "The values leave out spin–orbit coupling.", "The remaining notes are on the crystal's structure and ground state.", "r²SCAN+rVV10 can give a metal moments that are too large, or that the real one lacks, and can choose the wrong order."], "caution": "The crystal's structure or ground state is in some doubt; see the notes after the results.", "structure": {"origin_choice": 2, "cell": {"a": 4.394, "c": 8.727}, "sites": [["La", "2c", 0.25, 0.25, 0.3567], ["Zr", "2a", 0.75, 0.25, 0], ["Sb", "2c", 0.25, 0.25, 0.7601]], "relaxed_in": "r²SCAN+rVV10", "starting_structure": "a calculated one from the Alexandria database"}, "values": {"mean_charges_e": {"La": 1.17, "Zr": 0.65, "Sb": -1.82}, "mean_basin_volumes_Å3": {"La": 27.1, "Zr": 20.8, "Sb": 36.3}}, "ground_state": {"method": "r²SCAN+rVV10", "program": "our DFT code", "energy_above_hull_meV_per_atom": 34, "magnetic_order": "ferromagnetic", "kind_of_order_is_decided_in_this_method": false}, "notes_on_the_results": {"notes": ["The remaining notes are on the crystal's structure and ground state.", "The magnetic order is undecided, since the lowest states are too close to rank with confidence."]}, "run_times": {"this_property": ["Our DFT code, r²SCAN+rVV10 single point with Bader charges (6 atoms, 512 k-points, spin-polarised): 65 s on 4 vCPUs (AMD EPYC)."]}}